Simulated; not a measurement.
{"property": "core-level binding energies and their shifts (XPS)", "surface": "bare monoclinic HfO₂(001)", "species": "MoO2Cl2 (dichlorodioxomolybdenum), after a reaction on the surface. It is split into ClMoO2 (bonded to the surface's Hf and O) and Cl (bonded to the surface's Hf). Within the adsorbate 1 Mo–Cl bond opened. Within the slab 5 Hf–O bonds opened and 2 Hf–O bonds formed.", "structure_from": "r²SCAN+rVV10 in our DFT code relaxed it, after a search with a learned potential. That search was for the whole adsorbate and met this product on the way, so other products may lie lower, and the barrier to it wasn't calculated. In that functional it lies at -4.39 eV from the clean slab and the free adsorbate.", "series": ["Core levels of the products of the adsorption of compounds of Mo on bare monoclinic HfO₂(001), changing the ligands", "Core levels of the products of the adsorption of MoO2Cl2 on bare HfO₂, changing its form and face", "Core levels of the products of the adsorption of MoO2Cl2 on monoclinic HfO₂(001), changing how the surface is ended"], "slab": "The slab was cut from the bulk crystal, with 4 trilayers, of which the lowest is held. Its back is bare and relaxed. Here its cell has 66 O, 32 Hf, Mo and 2 Cl in all, on 1.06 nm², which makes 0.95 of the added species per nm². The clean face is metastable, as a rearranged form of a slab of 96 atoms lies about 0.4 eV lower in r²SCAN+rVV10.", "definition": "A binding energy is the energy that takes one electron out of that atom's core shell, with the other electrons relaxed and the nuclei held, as in the main line of an X-ray photoelectron spectrum (XPS). It counts from the clean face's vacuum level, with the substrate's own lines held where they are on the clean face, as spectra are aligned in practice. A measured spectrum counts from the sample's Fermi level, and so lies several eV lower, so it's the distances between the lines here, the substrate's included, that compare with one. A shift is this line less the other, so that a positive one is a higher binding energy. Its initial-state part is the change in the depth of the shell's Kohn–Sham level without a hole, and its final-state part is the rest, which is negative where the hole is better screened. Satellites, multiplets and vibrations are left out.", "method": "Plane-wave PAW DFT in VASP 6.6.1, in r²SCAN, HSE06 and PBEsol, all on that one structure, with a cutoff of 450 eV, real-space projectors, Gaussian smearing of 0.05 eV, the Γ point, and the Coulomb kernel cut off across the vacuum. The PAW files are O, Hf_sv_GW, Mo_sv and Cl_GW. Each energy is the difference of two self-consistent total energies, with and without the hole (ΔSCF). The hole is spherical and has no spin, and the rest of the core is frozen. The runs have no spin. The electron leaves the slab. Our own classical correction turns the thin slab, with a hole in every cell, into a thick solid with one hole. It treats the hole as a charge in a layered dielectric (after Komsa and Pasquarello, Phys. Rev. Lett. 110, 095505, 2013), whose permittivity is the slab's own answer to a field in r²SCAN. With a hole the bands' fillings are held, with few or no empty bands, so VASP's warnings of too few bands and of their order are expected. The energy is minimised until a step gains under 3 meV, or for at most 16 steps (twice, if those still gain over 30), in PBEsol from the ground state's orbitals, and then in each other functional from the last one's. That aims at the state which grows out of the ground state, though where the hole pulls an empty level down, electrons can drift into it. Charges are Bader's, from critic2, and count the hole's own. They're only a rough guide to a shift, since a hole makes its atom's basin swell, and the border between two atoms of one element moves easily. So a species' gain of Bader electrons overstates what the hole draws from the slab, most of all where its atom is bonded to the surface. A bond here is a distance within about 0.4 Å of the sum of two covalent radii.", "scale": "", "known_errors": "Our lab check was on OH, water and small molecules on oxides, half of them on TiO₂. r²SCAN missed 14 measured shifts between two lines of one element in one sample by 0.30 eV on average, or 11% of their mean size (HSE06 by 0.31 eV and PBEsol by 0.29 eV), and by 1.1 at most, and had the right sign in 14 of the 14 of 0.2 eV or more. It missed 4 distances between lines of unlike elements by 0.34 eV on average, or 0.16% (HSE06 by 0.26 eV and PBEsol by 0.53 eV), and by 0.5 at most. That met our own marks. It had no case like this one, with such a species on this sort of substrate, so these values' errors may be larger. A transition metal's own line in a compound is less sure: r²SCAN missed 6 measured shifts of Ti, Cr, Fe and Co between gases by 0.45 eV on average, or 18% (HSE06 by 0.30 eV). The scale of Mo and Hf is set in a metallic crystal, and carries over to other materials less well. On such scales r²SCAN's binding energies of gases were off from measurements by -0.1 to +0.1 eV for Sn, -1.2 to -0.3 eV for Ti, -1.1 to -0.3 eV for Cr, +0.3 to +0.4 eV for Fe and +0.2 to +0.9 eV for Co (at most 0.3%), and no other element was tested. A distance between such a line and another element's has that error too, and shifts between like compounds should be surer. On the molecules by which we chose the PAW files, r²SCAN's shifts differed on average from those of all-electron PySCF, whose whole core relaxes, by 0.17 eV for Mo (3%; 4 molecules; 0.04 eV in the final-state part alone), 0.09 eV for Cl (3%; 7 molecules; 0.03 eV in the final-state part alone), 0.03 eV for O (2%; 8 molecules; 0.05 eV in the final-state part alone) and 0.04 eV for Hf (2%; 3 molecules; 0.25 eV in the final-state part alone). In tests on a few insulators and semiconductors, a line moved by 0.03 eV on average and 0.16 at most with the holes twice as far apart, at the same coverage (21 holes, in PBEsol); by 0.03 eV on average and 0.10 at most with a thicker slab (9 holes, in PBEsol); by 0.01 eV on average and 0.08 at most with a finer k-mesh (15 holes, in PBEsol); by 0.03 eV on average and 0.13 at most with a cutoff of 600 eV and exact projectors (9 holes, in r²SCAN). Between our thin slabs of one compound, the distance of the substrate's own lines from each other varies by up to about 0.4 eV (0.7 in SrTiO₃). No shift of a surface species from a free molecule was checked against measurements, and such a one also has the error of the face's vacuum level. The lines are for this coverage, and include the field of the species in the other cells. In three PBEsol tests outside metals, a quarter of the coverage moved a line by 0.14 to 0.37 eV, or 14 to 27% of the species' change to the vacuum level. A line also depends on its structure: bonds 0.02 Å shorter moved one molecule's Hf 4f by 0.22 eV.", "not_calculated": "The lines of 4 further sorts of atom in or beside the species.", "substrate": {"about": "Its own lines are of a hole on one atom near the clean slab's middle, which is only 5 Å under its outermost atoms, moved by their initial-state shifts to the mean of that element's atoms there.", "binding_energy_eV": {"Hf 4f7/2": {"r²SCAN": 22.11, "HSE06": 22.1, "PBEsol": 21.76}, "O 1s": {"r²SCAN": 536.05, "HSE06": 536.04, "PBEsol": 536.18}}, "standard_deviation_of_those_atoms'_levels_in_r²SCAN_eV": {"Hf": 0.02, "O": 0.19}, "electronic_permittivity_in_the_slab's_middle_in_r²SCAN": 4.2, "change_of_the_vacuum_level_from_the_clean_face's_in_r²SCAN_eV": 1.11}, "lines": [{"line": "Mo 3d5/2", "atom": "Mo1", "which_is": "Mo in ClMoO2, bonded to 2 O and Cl, and to 2 O of the surface", "atoms_like_it_with_itself": 1, "bond_lengths_ang": {"O": [1.67, 1.81], "Cl": [2.64], "surface O": [1.82, 1.9]}, "height_over_the_clean_face's_outermost_heavy_atom_ang": 1.2, "doubt": "Its energy was slow to settle, probably as electrons drifted into a level that the hole pulls down. So every functional's value may include some or all of that transfer, and a measured line may be split, or lie higher. The functionals differ by over 1 eV, which is far more than usual.", "binding_energy_eV": {"r²SCAN": 237.95, "HSE06": 238.75, "PBEsol": 237.47}, "shifts": [{"from": "free MoO2Cl2's Mo bonded to 2 O and 2 Cl", "eV": {"r²SCAN": -1.66, "HSE06": -1.52, "PBEsol": -1.67}, "initial-state_part_in_r²SCAN_eV": -0.02, "final-state_part_in_r²SCAN_eV": -1.64}], "in_r²SCAN": {"bader_charge_without_and_with_the_hole_e": [2.71, 2.41], "species'_gain_of_bader_electrons_with_the_hole": 0.65, "correction_for_the_hole's_images_already_included_eV": 3.13}}, {"line": "Cl 2p3/2", "atom": "Cl2", "which_is": "Cl in ClMoO2, bonded to Mo, and to Hf of the surface", "atoms_like_it_with_itself": 1, "bond_lengths_ang": {"Mo": [2.64], "surface Hf": [2.55]}, "height_over_the_clean_face's_outermost_heavy_atom_ang": 1.1, "binding_energy_eV": {"r²SCAN": 203.88, "HSE06": 203.91, "PBEsol": 203.96}, "shifts": [{"from": "free MoO2Cl2's Cl bonded to Mo", "eV": {"r²SCAN": -2.67, "HSE06": -2.68, "PBEsol": -2.61}, "initial-state_part_in_r²SCAN_eV": -1.39, "final-state_part_in_r²SCAN_eV": -1.28}], "in_r²SCAN": {"bader_charge_without_and_with_the_hole_e": [-0.62, 0.05], "species'_gain_of_bader_electrons_with_the_hole": 0.27, "correction_for_the_hole's_images_already_included_eV": 3.13}}, {"line": "O 1s", "atom": "O3", "which_is": "O in ClMoO2, bonded to Mo, and to Hf of the surface", "atoms_like_it_with_itself": 1, "bond_lengths_ang": {"Mo": [1.81], "surface Hf": [2.01]}, "height_over_the_clean_face's_outermost_heavy_atom_ang": 0.8, "binding_energy_eV": {"r²SCAN": 536.27, "HSE06": 536.28, "PBEsol": 536.39}, "shifts": [{"from": "the substrate's own line", "eV": {"r²SCAN": 0.22, "HSE06": 0.23, "PBEsol": 0.21}, "initial-state_part_in_r²SCAN_eV": 0.33, "final-state_part_in_r²SCAN_eV": -0.11}, {"from": "free MoO2Cl2's O bonded to Mo", "eV": {"r²SCAN": -2.12, "HSE06": -2.17, "PBEsol": -2.07}, "initial-state_part_in_r²SCAN_eV": -0.87, "final-state_part_in_r²SCAN_eV": -1.25}], "in_r²SCAN": {"bader_charge_without_and_with_the_hole_e": [-1.08, -0.68], "species'_gain_of_bader_electrons_with_the_hole": 0.41, "correction_for_the_hole's_images_already_included_eV": 3.12}}, {"line": "Cl 2p3/2", "atom": "Cl4", "which_is": "Cl, bonded to Hf of the surface", "atoms_like_it_with_itself": 1, "bond_lengths_ang": {"surface Hf": [2.36]}, "height_over_the_clean_face's_outermost_heavy_atom_ang": 1.7, "binding_energy_eV": {"r²SCAN": 203.53, "HSE06": 203.53, "PBEsol": 203.62}, "shifts": [{"from": "free MoO2Cl2's Cl bonded to Mo", "eV": {"r²SCAN": -3.01, "HSE06": -3.06, "PBEsol": -2.94}, "initial-state_part_in_r²SCAN_eV": -1.92, "final-state_part_in_r²SCAN_eV": -1.09}], "in_r²SCAN": {"bader_charge_without_and_with_the_hole_e": [-0.62, 0.09], "species'_gain_of_bader_electrons_with_the_hole": 0.24, "correction_for_the_hole's_images_already_included_eV": 3.22}}, {"line": "O 1s", "atom": "O5", "which_is": "O in ClMoO2, bonded to Mo", "atoms_like_it_with_itself": 1, "bond_lengths_ang": {"Mo": [1.67]}, "height_over_the_clean_face's_outermost_heavy_atom_ang": 2.8, "binding_energy_eV": {"r²SCAN": 536.38, "HSE06": 536.47, "PBEsol": 536.47}, "shifts": [{"from": "the substrate's own line", "eV": {"r²SCAN": 0.33, "HSE06": 0.43, "PBEsol": 0.29}, "initial-state_part_in_r²SCAN_eV": 0.63, "final-state_part_in_r²SCAN_eV": -0.3}, {"from": "free MoO2Cl2's O bonded to Mo", "eV": {"r²SCAN": -2.02, "HSE06": -1.97, "PBEsol": -1.99}, "initial-state_part_in_r²SCAN_eV": -0.57, "final-state_part_in_r²SCAN_eV": -1.45}], "in_r²SCAN": {"bader_charge_without_and_with_the_hole_e": [-0.72, -0.46], "species'_gain_of_bader_electrons_with_the_hole": 0.46, "correction_for_the_hole's_images_already_included_eV": 3.2}}, {"line": "Hf 4f7/2", "atom": "Hf6", "which_is": "surface Hf bonded to 6 O, and to Cl of the species", "atoms_like_it_with_itself": 1, "bond_lengths_ang": {"O": [1.96, 2.12, 2.15, 2.17, 2.26, 2.26], "species Cl": [2.55]}, "height_over_the_clean_face's_outermost_heavy_atom_ang": -1.0, "binding_energy_eV": {"r²SCAN": 22.01, "HSE06": 21.98, "PBEsol": 21.66}, "shifts": [{"from": "the substrate's own line", "eV": {"r²SCAN": -0.1, "HSE06": -0.12, "PBEsol": -0.09}, "initial-state_part_in_r²SCAN_eV": -0.18, "final-state_part_in_r²SCAN_eV": 0.08}], "in_r²SCAN": {"bader_charge_without_and_with_the_hole_e": [2.61, 2.74], "correction_for_the_hole's_images_already_included_eV": 2.95}}, {"line": "O 1s", "atom": "O7", "which_is": "surface O bonded to 2 Hf, and to Mo of the species", "atoms_like_it_with_itself": 1, "bond_lengths_ang": {"Hf": [2.15, 2.18], "species Mo": [1.9]}, "height_over_the_clean_face's_outermost_heavy_atom_ang": 0.1, "binding_energy_eV": {"r²SCAN": 536.29, "HSE06": 536.31, "PBEsol": 536.42}, "shifts": [{"from": "the substrate's own line", "eV": {"r²SCAN": 0.24, "HSE06": 0.27, "PBEsol": 0.23}, "initial-state_part_in_r²SCAN_eV": 0.28, "final-state_part_in_r²SCAN_eV": -0.04}], "in_r²SCAN": {"bader_charge_without_and_with_the_hole_e": [-1.21, -0.77], "correction_for_the_hole's_images_already_included_eV": 3.07}}, {"line": "Hf 4f7/2", "atom": "Hf8", "which_is": "surface Hf bonded to 4 O, and to Cl of the species", "atoms_like_it_with_itself": 1, "bond_lengths_ang": {"O": [1.99, 2.01, 2.08, 2.18], "species Cl": [2.36]}, "height_over_the_clean_face's_outermost_heavy_atom_ang": -0.5, "binding_energy_eV": {"r²SCAN": 22.28, "HSE06": 22.29, "PBEsol": 21.94}, "shifts": [{"from": "the substrate's own line", "eV": {"r²SCAN": 0.17, "HSE06": 0.18, "PBEsol": 0.19}, "initial-state_part_in_r²SCAN_eV": 0.04, "final-state_part_in_r²SCAN_eV": 0.13}], "in_r²SCAN": {"bader_charge_without_and_with_the_hole_e": [2.56, 2.67], "correction_for_the_hole's_images_already_included_eV": 3.01}}, {"line": "Hf 4f7/2", "atom": "Hf9", "which_is": "surface Hf bonded to 5 O, and to O of the species", "atoms_like_it_with_itself": 1, "bond_lengths_ang": {"O": [1.92, 2.07, 2.12, 2.19, 2.41], "species O": [2.01]}, "height_over_the_clean_face's_outermost_heavy_atom_ang": -0.7, "binding_energy_eV": {"r²SCAN": 21.99, "HSE06": 21.98, "PBEsol": 21.66}, "shifts": [{"from": "the substrate's own line", "eV": {"r²SCAN": -0.13, "HSE06": -0.13, "PBEsol": -0.09}, "initial-state_part_in_r²SCAN_eV": -0.28, "final-state_part_in_r²SCAN_eV": 0.15}], "in_r²SCAN": {"bader_charge_without_and_with_the_hole_e": [2.62, 2.77], "correction_for_the_hole's_images_already_included_eV": 2.95}}], "agreement_of_the_functionals": {"shifts_whose_sign_they_agree_on": 9, "shifts_whose_sign_they_disagree_on": 0, "other_shifts_within_0.1_eV_of_zero_in_one_or_more": 2, "their_mean_span": "0.07 eV, or 6% of the shifts' mean size"}, "clean_face's_top_atoms'_binding_energies_in_r²SCAN_eV": ["O bonded to 2 Hf, 0.3 Å deep: 535.15", "Hf bonded to 5 O, 0.9 Å deep: 22.14", "Hf bonded to 6 O, 1.1 Å deep: 21.97", "O bonded to 3 Hf, 1.7 Å deep: 536.33", "O bonded to 4 Hf, 2.0 Å deep: 536.36", "O bonded to 4 Hf, 2.6 Å deep: 536.13"], "structure": {"about": "In Å, with z along the outward normal. The atoms with lines are numbered, and the rest of the species and the slab's nearest atoms follow.", "cell_ang": [[10.179, 0.0, 0.0], [0.0, 10.368, 0.0], [0.0, 0.0, 23.0]], "atoms": ["Mo1 0.00 0.00 0.00", "Cl2 -0.71 -2.54 -0.09", "O3 -1.78 0.06 -0.35", "Cl4 3.34 0.59 0.53", "O5 0.26 -0.01 1.65", "Hf6 0.77 -2.68 -2.16", "O7 1.28 -0.90 -1.08", "Hf8 3.27 -0.23 -1.69", "Hf9 -3.04 0.31 -1.89", "O 0.49 1.62 -0.66", "O -4.05 1.71 -1.04", "O 1.82 -3.99 -1.15", "O 3.62 1.44 -2.70", "O 5.13 -0.98 -1.58", "O -1.56 1.49 -2.75", "O 2.47 -1.63 -3.00", "O -2.91 -1.43 -3.09", "O -0.91 -3.76 -2.86", "O -3.88 1.17 -3.72", "O -0.18 -1.54 -3.87", "O 1.61 -4.00 -3.79", "Hf -5.06 2.81 -2.28", "Hf 2.85 -5.19 -2.25", "O 1.20 1.27 -3.71", "O -3.50 -4.00 -1.26", "O -5.36 -1.78 -4.24", "Hf 3.06 -2.78 -4.65", "Hf -4.44 -2.74 -2.46", "Hf -2.32 2.30 -4.57", "Hf -1.82 -2.62 -4.48", "Hf 0.01 2.70 -2.33", "Hf -4.47 -0.26 -5.10"]}, "run_times": ["the ground state of a slab in VASP, in PBEsol and then r²SCAN and then HSE06, with its answer to a field (101 atoms): 2,230 s on 16 vCPUs (AMD EPYC).", "a core hole of a slab in VASP, in PBEsol and then r²SCAN and then HSE06, 9 runs (101 atoms): 1,054 to 1,746 s each on 16 vCPUs (AMD EPYC, Intel Xeon)."]}